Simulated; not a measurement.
{"formula": "Cu2MgF8", "space_group": "P2_1/c", "property": "dielectric response", "method": {"name": "r²SCAN perturbation theory, at 0 K", "program": "dft", "known_error": "In our tests against measurements, in r²SCAN, electronic permittivities under 5, in transition metals' compounds, were typically 10% off (4 crystals), and static ones under 20 were 4% off (85, mostly measured at room temperature)."}, "notes": ["In our tests on crystals that have gaps under 1.5 eV and no Pb or Bi, the electronic permittivity was up to 40% off.", "Our six compounds of Cu had electronic permittivities 15 to 38% too high.", "The indices and the reflectance, at normal incidence, hold well below the gap and above the vibrations, and the polarisability is by Clausius and Mossotti's relation. A single permittivity is a mean over directions, and the single index and the reflectance follow from the mean electronic permittivity. The principal indices are listed lowest first, and the birefringence is their spread.", "Tensors have x along a and y in the plane of a and b, and a Born tensor is that of the atom at its site's listed position, with a row for each direction of the field. An element's sites are numbered in the structure's order.", "The listed frequencies are harmonic, at Γ and transverse, with each degenerate set given once. Stability away from Γ wasn't calculated.", "The remaining notes are on the crystal's structure and ground state.", "In our tests on oxides and fluorides of Cu or Ag that is beyond divalent, the gap in r²SCAN was typically 45 to 65% narrower than HSE06's, which may itself be too wide."], "caution": "Some of these results are doubtful; see the notes after them.", "structure": {"cell": {"a": 5.276, "b": 4.951, "c": 10.578, "beta": 108.86}, "sites": [["Cu", "4e", 0.3718, 0.2399, 0.3153], ["Mg", "2a", 0, 0, 0], ["F", "4e", 0.0861, 0.1994, 0.1735], ["F", "4e", 0.1711, 0.2234, 0.4199], ["F", "4e", 0.3404, 0.7127, 0.5447], ["F", "4e", 0.4288, 0.7468, 0.288]], "relaxed_in": "r²SCAN", "starting_structure": "a guess, made by putting other elements into another crystal's structure, and relaxing or resizing it with learned potentials"}, "values": {"static_permittivity": 5.09, "electronic_permittivity": 2.81, "ionic_permittivity": 2.27, "refractive_index": 1.68, "principal_refractive_indices": [1.46, 1.756, 1.793], "birefringence": 0.333, "reflectance_below_the_gap": 0.064, "electronic_polarisability_Å3_per_formula_unit": 11.7, "static_permittivity_tensor": [[4.83, 0, 0.48], [0, 5.21, 0], [0.48, 0, 5.22]], "electronic_permittivity_tensor": [[3.12, 0, 0.06], [0, 2.13, 0], [0.06, 0, 3.18]], "born_charges_e": [{"site": "Cu", "mean": 1.99, "tensor": [[2.21, 0.08, 0], [0.06, 1.55, 0.15], [0.02, 0.18, 2.22]]}, {"site": "Mg", "mean": 2.48, "tensor": [[2.66, 0.45, 0.22], [-0.14, 2.0, 0.16], [0.17, -0.37, 2.79]]}, {"site": "F1", "mean": -0.85, "tensor": [[-0.74, -0.17, -0.61], [-0.03, -0.57, -0.23], [-0.35, -0.28, -1.24]]}, {"site": "F2", "mean": -0.85, "tensor": [[-1.16, 0.3, 0.53], [0.09, -0.58, -0.03], [0.54, -0.18, -0.82]]}, {"site": "F3", "mean": -0.85, "tensor": [[-0.91, -0.23, -0.41], [-0.17, -0.57, -0.09], [-0.66, -0.28, -1.07]]}, {"site": "F4", "mean": -0.68, "tensor": [[-0.73, 0.01, 0.39], [0.01, -0.83, -0.01], [0.38, -0.01, -0.49]]}], "infrared_active_frequencies_cm-1": [73, 82, 83, 102, 108, 130, 140, 161, 194, 206, 212, 232, 270, 270, 274, 296, 300, 309, 337, 355, 373, 378, 381, 394, 420, 526, 533, 597, 599, 648, 667, 669, 682], "permittivity_that_each_adds": [0.01, 0.13, 0.01, 0.04, 0.23, 0.02, 0.2, 0.0, 0.03, 0.07, 0.11, 0.07, 0.05, 0.29, 0.0, 0.01, 0.03, 0.0, 0.04, 0.01, 0.17, 0.19, 0.14, 0.06, 0.0, 0.0, 0.02, 0.0, 0.01, 0.2, 0.13, 0.0, 0.0], "other_optical_frequencies_cm-1": [51, 67, 90, 90, 94, 130, 136, 157, 167, 168, 186, 206, 233, 237, 292, 298, 314, 318, 329, 329, 352, 352, 514, 518, 582, 597, 646, 656, 672, 716], "highest_polar_longitudinal_frequency_cm-1": 716}, "ground_state": {"method": "r²SCAN", "program": "dft", "energy_above_hull_meV_per_atom": 103, "magnetic_order": "none"}, "notes_on_the_results": {"notes": ["The least direct gap is only 1.22 eV in r²SCAN, whose gaps are usually too narrow, so the electronic permittivity and the figures that grow with it may be too large. In our tests r²SCAN's ε∞ was 7% above measurement in GaAs, but 29% in Cu₂O, whose band edge has d states.", "Of the 2.27 that the ions add to the mean permittivity, 0.29 comes from the vibration at 270 cm⁻¹ (kinetic energy 66% F and 30% Mg), 0.23 from that at 108 cm⁻¹ (62% F, 28% Cu and 10% Mg) and 0.20 from that at 140 cm⁻¹ (80% F and 17% Cu). The lowest vibration that adds 0.1 or more is at 82 cm⁻¹ (75% F and 24% Cu), and adds 0.13. The polar vibrations' mean frequency, weighted by what each adds and taken over inverse squares, is 178 cm⁻¹.", "The lowest optical vibration's kinetic energy is 60% F and 40% Cu, and the highest one's 66% F and 34% Cu.", "The structure's symmetry forbids piezoelectricity.", "The remaining notes are on the crystal's structure and ground state.", "Learned potentials relaxed some other structures of this formula and put them higher, and DFT didn't calculate them, so one may still be lower."]}, "run_times": {"this_property": ["r²SCAN DFPT Γ-point phonons, permittivity and Born charges with their ground state (22 atoms, 100 k-points, further k-points of its own for the field's response): 3.5 min on 16 vCPUs (Intel Xeon)."]}}